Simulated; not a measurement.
{"formula": "C18H20N8O2Pt", "space_group": "P-1", "property": "refractive index and optical absorption", "method": {"name": "r²SCAN+rVV10 by independent particles, moved to HSE06's gap, without excitons, local fields, phonons or spin–orbit coupling", "program": "dft", "known_error": "In our tests on three crystals of molecules or rare-gas atoms the refractive index was 6 to 9% too high, partly because their relaxed cells are denser than the measured ones."}, "notes": ["If p, d or f levels of Pt form a band edge, spin–orbit coupling mixes them, which can brighten a weak or forbidden transition, though not one that parity forbids, and can shrink the spread between polarisations.", "If this gap lies between the filled and the empty d levels of Pt, excitations within that shell can absorb light far below it.", "The onsets rest on HSE06's gap, which is too narrow in such crystals, and leave out excitons, which lower a real edge and so take back much of that error, or reverse it. In our two tests, that gap lay 0.3 and 0.4 eV above the measured edge of absorption.", "The remaining notes are on the crystal's structure and ground state.", "In a crystal of molecules, the gap in r²SCAN+rVV10 was typically 35 to 45% narrower than by G₀W₀ in our tests.", "With spin–orbit coupling a gap in r²SCAN+rVV10 is usually too narrow, so it needn't be nearer the real one than the gap without."], "caution": "Some of these results are doubtful; see the notes after them.", "values": {"refractive_index_at_long_wavelengths": 1.77, "electronic_permittivity": 3.13, "refractive_index_at_589_nm": 1.81, "refractive_index_at_589_nm_by_polarisation": {"at 26° from a": 1.64, "at 4° from b": 1.84, "at 29° from c": 1.93}, "birefringence_at_long_wavelengths": 0.26, "birefringence_at_589_nm": 0.29, "abbe_number": 26, "onset_of_direct_absorption_at_1_per_μm_eV": 4.41, "onset_above_band_gap_eV": 0.66, "onset_of_direct_absorption_at_10_per_μm_eV": 4.66, "direct_absorption_at_589_nm_per_μm": 0, "efficiency_of_an_ideal_solar_cell_0.5_μm_thick_by_direct_absorption_percent": 0.0}, "structure": {"cell": {"a": 4.506, "b": 10.385, "c": 10.81, "alpha": 68.81, "beta": 79.78, "gamma": 88.81}, "sites": [["Pt", "1a", 0, 0, 0], ["C", "2i", 0.1127, 0.1784, 0.8508], ["C", "2i", 0.1679, 0.6442, 0.5406], ["C", "2i", 0.157, 0.8573, 0.5924], ["C", "2i", 0.231, 0.0534, 0.115], ["C", "2i", 0.2665, 0.7969, 0.485], ["C", "2i", 0.3048, 0.6442, 0.7497], ["C", "2i", 0.3235, 0.6144, 0.9859], ["C", "2i", 0.4064, 0.5693, 0.878], ["C", "2i", 0.4173, 0.5458, 0.1072], ["O", "2i", 0.4141, 0.1852, 0.5446], ["N", "2i", 0.1774, 0.2824, 0.7601], ["N", "2i", 0.2503, 0.5761, 0.673], ["N", "2i", 0.2696, 0.7779, 0.7148], ["N", "2i", 0.3682, 0.0819, 0.1836], ["H", "2i", 0.0762, 0.3665, 0.4523], ["H", "2i", 0.0893, 0.1458, 0.3861], ["H", "2i", 0.1687, 0.8506, 0.3953], ["H", "2i", 0.1817, 0.7018, 0.9759], ["H", "2i", 0.2416, 0.9639, 0.5611], ["H", "2i", 0.2417, 0.4699, 0.711], ["H", "2i", 0.2798, 0.5936, 0.4732], ["H", "2i", 0.373, 0.831, 0.7614], ["H", "2i", 0.3413, 0.209, 0.6237], ["H", "2i", 0.349, 0.5815, 0.1901]], "relaxed_in": "r²SCAN+rVV10", "starting_structure": "a measured one from the Crystallography Open Database"}, "ground_state": {"method": "r²SCAN+rVV10", "program": "dft", "energy_above_hull_meV_per_atom": 191, "magnetic_order": "none"}, "notes_on_the_results": {"notes": ["Every transition is moved up by 0.93 eV, which makes the least direct gap 3.97 eV, as in HSE06. The band gap in HSE06 is 3.75 eV, and without phonons nothing is absorbed between the two.", "The transition across r²SCAN+rVV10's least direct gap, at Γ, is forbidden or nearly so: its Kane energy 2|p|²/m is under 0.01 eV. The first transition at that point whose mean Kane energy is 1 eV or more lies 1.05 eV higher.", "Direct absorption that is under 1 per μm, but can still matter in a thick piece, begins at the least direct gap of 3.97 eV.", "Some polarisation reaches 1 per μm at 4.11 eV, but from 4.16 to 4.39 eV none does, and only at 4.86 eV do they all. The first polarisation lies at 13° from b and the last at 36° from a, 78° apart. In between, the strongest absorption falls back to 0.00 per μm, at 4.29 eV.", "Up to 11 eV, the mean ε₂, smoothed by 0.1 eV, has 5 peaks, of which the lowest in energy and the most prominent are 3.5 at 5.1 eV, 3.2 at 6.0 eV, 3.2 at 8.1 eV and 2.9 at 8.8 eV.", "Spin–orbit coupling, which is left out, narrows the least direct gap by 0.21 eV, and may move the onsets by as much.", "A weaker band lies below the main absorption, and the onset at 1 per μm may be either's."]}, "run_times": {"this_property": ["HSE06 single point with band energies (49 atoms, 20 k-points, bands at 6 k-points): 59 s on 16 vCPUs (Intel Xeon).", "r²SCAN+rVV10 single point with independent-particle optics (49 atoms, 48 k-points, 201 bands, k·p interpolation between the k-points): 89 s on 16 vCPUs (Intel Xeon).", "r²SCAN+rVV10 single point with independent-particle optics (49 atoms, 48 k-points, 1 k-point for the optics, 73 empty bands): 30 s on 16 vCPUs (Intel Xeon).", "Together these used 47 vCPU-minutes."]}}